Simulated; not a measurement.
{"formula": "Ag2MgF8", "space_group": "P2_1/c", "property": "spin–orbit splittings at the band edges", "method": {"name": "r²SCAN with spin–orbit coupling", "program": "dft", "known_error": "In our tests on 11 semiconductors with no atom heavier than tellurium, r²SCAN's split-off energies were typically 5% under the measured ones (in Carrier and Wei, arXiv:cond-mat/0403409), while its gaps are usually too narrow, and its spin splittings have had only one test against measurement (Sakano et al., arXiv:1205.3005)."}, "notes": ["The bands, and so the gap, were made self-consistent with spin–orbit coupling, with no atom moved.", "The crystal has an inversion, which with time reversal keeps every level twofold, so no band's spins are split.", "Coordinates of k are in the reciprocal axes of the conventional cell.", "The remaining notes are on the crystal's structure and ground state.", "In our tests on oxides and fluorides of Cu or Ag that is beyond divalent, the gap in r²SCAN was typically 45 to 65% narrower than HSE06's, which may itself be too wide."], "values": {"r²SCAN_gap_without_the_coupling_eV": 1.59, "r²SCAN_gap_with_the_coupling_eV": 1.57, "valence_top_at": "near k = (0.5, 0.46, 0)", "conduction_bottom_at": "zone-boundary point k = (0.5, 0, 0)", "valence_spin_splitting_meV": 0, "valence_spin_splitting_coefficient_α_eV_Å": 0, "conduction_spin_splitting_meV": 0, "conduction_spin_splitting_coefficient_α_eV_Å": 0}, "structure": {"cell": {"a": 5.47, "b": 5.186, "c": 10.903, "beta": 108.99}, "sites": [["Ag", "4e", 0.3609, 0.2227, 0.3263], ["Mg", "2a", 0, 0, 0], ["F", "4e", 0.0601, 0.1381, 0.1795], ["F", "4e", 0.1585, 0.2013, 0.4425], ["F", "4e", 0.3334, 0.6908, 0.5306], ["F", "4e", 0.4389, 0.7305, 0.2871]], "relaxed_in": "r²SCAN", "starting_structure": "a guess, made by putting other elements into another crystal's structure, and relaxing or resizing it with learned potentials"}, "ground_state": {"method": "r²SCAN", "program": "dft", "energy_above_hull_meV_per_atom": 0, "magnetic_order": "none"}, "notes_on_the_results": {"notes": ["Without the coupling, neither edge is a threefold level that lies clear of the other bands, so no split-off energy is given."]}, "run_times": {"this_property": ["r²SCAN+SOC single point with band energies (22 atoms, 36 k-points, with a search for the band edges over many further k-points): 16 s on 16 vCPUs (AMD EPYC)."]}}